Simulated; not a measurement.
{"formula": "Zr3Fe2In3", "space_group": "P-62m", "property": "Bader charges", "method": {"name": "r²SCAN, with Bader's analysis of the density", "program": "our DFT code", "known_error": "In our tests on over 100 crystals, our DFT code's and VASP's mean charges of an element differed by 0.01 e in the median, and by about 0.3 e at most, in perchlorates, where our DFT code's match a calculation with all the electrons."}, "notes": ["A Bader charge is not an oxidation state: in a salt it's usually smaller, and in an alloy it also counts how the atoms share the space.", "Our own script averages the atoms' charges, and gives any maximum of the density on a bond between two like atoms of a non-metal or metalloid to those atoms.", "Electrons between the atoms, as in an electride, count as an atom's unless the density has a maximum there.", "The remaining notes are on the crystal's structure and ground state.", "r²SCAN puts the magnetic metals Cr, Fe and Co too low in energy beside many of their compounds, so one that has been made can seem unstable, most of all where that element is among its competing phases.", "r²SCAN can give a metal moments that are too large, or that the real one lacks, and can choose the wrong order."], "values": {"mean_charges_e": {"Zr": 1.26, "Fe": -1.03, "In": -0.58}, "mean_basin_volumes_Å3": {"Zr": 15.8, "Fe": 18.4, "In": 24.1}}, "structure": {"cell": {"a": 7.319, "c": 3.378}, "sites": [["Zr", "3f", 0.4232, 0, 0], ["Fe", "2d", "1/3", "2/3", 0.5], ["In", "3g", 0.7644, 0, 0.5]], "relaxed_in": "r²SCAN", "starting_structure": "a calculated one from the Alexandria database"}, "ground_state": {"method": "r²SCAN", "program": "our DFT code", "energy_above_hull_meV_per_atom": 91, "magnetic_order": "ferromagnetic"}, "run_times": {"this_property": ["Our DFT code, r²SCAN single point with Bader charges (8 atoms, 720 k-points, spin-polarised): 3.4 min on 4 vCPUs (Intel Xeon)."]}}